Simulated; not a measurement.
{"formula": "MoCr2Ga", "space_group": "P4_2/mmc", "property": "orbital make-up of the electronic states", "method": {"name": "r²SCAN, with Löwdin's projections of the states", "program": "our DFT code", "known_error": "In our tests on 61 crystals, our DFT code and VASP agreed within 0.05 eV on a centre and 1 point on a share nine times in ten, but another choice of orbitals often changes a share by 10 to 60% of itself, and typically moves a centre by 0.1 eV, or by 0.3 for an early metal's d and 0.7 for a metal's p."}, "notes": ["Our DFT code projects the states on free atoms' orbitals, made orthogonal by Löwdin's method, and our own script averages over energy, so counts and shares are approximate.", "A shell's centre is the mean energy of the middle 80% of its filled states, over all its element's atoms, and its marks are the means around their 10% and 90% points. Its count includes its share of the bonds, so a formally empty shell has one too.", "Energies are from the Fermi level, and states are counted down to −17 eV. A shell may have gaps between its marks, so its centre is a mean and needn't be a level. Weight in a distant band can pull a mark far out, and the centre too.", "Densities of states are of both spins, and are converged to about 5%, except beside narrow peaks and in dips. Those at the Fermi level are averaged over about 0.1 eV, so beside a steep edge they take in its tail.", "The rest of the states lies in shells that aren't named, such as most elements' outer s, or in no orbital, as between the atoms. Most metals' empty p shells aren't projected on, so their neighbours' counts and shares take in part of that weight.", "The remaining notes are on the crystal's structure and ground state.", "r²SCAN puts the magnetic metals Cr, Fe and Co too low in energy beside many of their compounds, so one that has been made can seem unstable, most of all where that element is among its competing phases.", "r²SCAN can give a metal moments that are too large, or that the real one lacks, and can choose the wrong order."], "caution": "The crystal's structure or ground state is in some doubt; see the notes after the results.", "structure": {"cell": {"a": 4.798, "c": 4.864}, "sites": [["Mo", "2e", 0, 0, 0.25], ["Cr", "4k", 0.2521, 0.5, 0.5], ["Ga", "2c", 0, 0.5, 0]], "relaxed_in": "r²SCAN", "starting_structure": "a calculated one from the Open Quantum Materials Database"}, "values": {"filled_shells": {"Mo 4d": {"electrons_per_atom": 5.4, "centre_eV": -2.61, "lower_mark_eV": -5.0, "upper_mark_eV": -0.5}, "Cr 3d": {"electrons_per_atom": 5.0, "centre_eV": -2.09, "lower_mark_eV": -3.9, "upper_mark_eV": -0.6}, "Ga 4s": {"electrons_per_atom": 1.1, "centre_eV": -7.58, "lower_mark_eV": -8.7, "upper_mark_eV": -3.8}, "Ga 4p": {"electrons_per_atom": 2.5, "centre_eV": -3.3, "lower_mark_eV": -5.3, "upper_mark_eV": -1.0}}, "states_at_the_fermi_level_per_eV_per_atom": 0.51, "mean_states_per_eV_per_atom_in_ranges_from_the_fermi_level": {"−1.5 to 0 eV": 0.91, "−0.3 to 0 eV": 0.58, "0 to 0.3 eV": 0.51, "0 to 1.5 eV": 0.65}, "shares_at_the_fermi_level_percent": {"Cr 3d": 54, "Mo 4d": 31, "Ga 4p": 8, "Ga 4s": 1, "the rest": 6}, "states_at_the_fermi_level_per_eV_per_atom_of_its_element": {"Mo 4d": 0.63, "Cr 3d": 0.55, "Ga 4s": 0.019, "Ga 4p": 0.16}}, "ground_state": {"method": "r²SCAN", "program": "our DFT code", "energy_above_hull_meV_per_atom": 123, "magnetic_order": "antiferromagnetic"}, "notes_on_the_results": {"notes": ["Within 1.5 eV of the Fermi level the density of states, per eV and atom and averaged over about 0.1 eV, is highest (1.34) at −1.40 eV. Within 1.5 eV of the Fermi level it is lowest (0.50) at −0.10 eV.", "The remaining notes are on the crystal's structure and ground state.", "In its magnetic order, a distortion strains the crystal by up to 0.4%, which is averaged out in the structure that is given."]}, "run_times": {"this_property": ["Our DFT code, r²SCAN single point with density of states (8 atoms, 448 k-points, 14×14×14 k-mesh for the density of states, spin-polarised): 2.2 min on 16 vCPUs (Intel Xeon)."]}}